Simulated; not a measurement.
{"formula": "Cs2SnI4Br2", "space_group": "C2/m", "property": "lattice thermal conductivity", "of": {"temperature_K": 300}, "method": {"name": "the phonons' Boltzmann equation by relaxation times, with three-phonon and isotope scattering, and wave-like tunnelling between branches, on forces from r²SCAN+rVV10", "program": "The DFT code and phono3py 4.13, with our own scripts for the force constants", "known_error": "In our tests near 300 K, some in PBEsol, crystals that were too anharmonic for this method or had imaginary modes came out at 0.3 to 4 times the measured value."}, "notes": ["I and Br are ordered here on sites with like surroundings, over which a real sample may mix them at random. The conductivity is the ordered model's. Scattering by disorder is left out, so the disordered alloy's may be several times lower, above all where it mixes unlike masses.", "The values leave out spin–orbit coupling."], "caution": "Some of these results are doubtful; see the notes after them.", "structure": {"cell": {"a": 13.805, "b": 8.098, "c": 8.124, "beta": 126.07}, "sites": [["Cs", "4i", 0.2497, 0, 0.7597], ["Sn", "2a", 0, 0, 0], ["I", "8j", 0.0076, 0.2497, 0.2567], ["Br", "4i", 0.2372, 0, 0.2238]], "relaxed_in": "r²SCAN+rVV10", "starting_structure": "a calculated one from the Alexandria database"}, "values": {"conductivity_W_per_m_K": null}, "ground_state": {"method": "r²SCAN+rVV10", "program": "dft", "energy_above_hull_meV_per_atom": 9, "magnetic_order": "none"}, "notes_on_the_results": {"notes": ["The conductivity isn't settled, since the fitted force constants give imaginary phonons, among them one of 6i cm⁻¹ at Γ, with 49% of its kinetic energy on I, 27% on Br and 24% on Cs, which may be the fit's error or a real instability.", "With the imaginary modes simply left out, phono3py gives 0.26 W/(m K) at 300 K, as a mean over directions, with principal values from 0.25 to 0.27. That is by relaxation times and tunnelling, and without four-phonon scattering. It may be far off, and counts as no value. In our test in DFT, five real crystals with modes of up to 110i cm⁻¹ came out at 0.3 to 1.9 times their measured conductivities.", "Its harmonic spectrum, by frozen waves, leaves it unsettled whether any mode is imaginary. The lowest came out at 6i cm⁻¹ at Γ.", "The remaining notes are on the crystal's structure and ground state.", "In r²SCAN+rVV10, a gap as narrow as this crystal's is often half the real one, or less."]}, "run_times": {"this_property": ["Drawing of randomly displaced supercells: 1 s on 4 vCPUs (AMD EPYC).", "r²SCAN+rVV10 single point, 162 runs: from 11 s (27 atoms, 18 k-points) to 1.8 min (45 atoms, 12 k-points) on 16 vCPUs, summing to 1.8 h.", "r²SCAN DFPT permittivity and Born charges with their ground state (9 atoms, 5×5×5 k-mesh, further k-points of its own for the field's response): 1.8 min on 16 vCPUs (Intel Xeon).", "phono3py, harmonic phonons, after a fit of force constants to given forces (9 atoms, 1,210 q-points): 50 s on 16 vCPUs (Intel Xeon).", "phono3py, phonon Boltzmann transport by relaxation times with three-phonon scattering, after a fit of force constants to given forces (9 atoms, 1,210 q-points): 3.3 min on 16 vCPUs (Intel Xeon).", "Together these used 30 vCPU-hours."]}}